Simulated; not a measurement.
{"what": "The least recoil energy that knocks N off a surface, as in sputtering and in the ion step of plasma atomic layer etching", "surface": "a rearranged form of bare β-Si₃N₄(0001)", "kick": "It's given to the N atom, along the outward normal.", "series": "Other records change the material, its ending, the modifier, its coverage, the kicked atoms or the angle.", "method": "Born–Oppenheimer molecular dynamics in plane-wave PAW DFT, with r²SCAN in VASP, a cutoff of 400 eV and no dipole correction. It has Γ alone, Gaussian smearing of 0.08 eV, whose free energy it follows, and the PAW files H, N and Si.", "search": "The kicked atoms are given one common velocity, and the rest start still, at 0 K. Velocity Verlet moves them on VASP's forces, with no thermostat and a time step that keeps each move under about 0.1 Å. As bonds stretch, the electrons are solved again from spin-polarised starts, and a lower state is taken. A trial near the threshold then goes back to about where that state became the lower. The energy that it still gains is added to the outward motion of the kicked atoms and their ligands. A trial ends once the leading atom has turned back, or has come clear, with whatever it carries, by 2.5 Å more than the covalent radii's sum and at least 4 Å, or by 0.8 Å less once it's over the whole slab and pulled by under 0.2 eV/Å. One that does neither in 1.6 ps or 700 steps, or that nears the slab's next image, counts as not leaving. One that is clear counts as leaving if it has energy to spare. That is its kinetic energy along the normal, less the binding that remains and the numerical drift of the total energy, of which a hot molecule, or one with atoms that weren't kicked, is charged only its rise's share. The binding comes from the slab and the fragment calculated apart, each neutral and as it stands. Kicks are tried until one that takes it off and one that doesn't lie within 6%. That assumes that a stronger kick never does less, which can fail where the atom runs into others or can take them with it. Where that seemed likely, a weaker kick was tried too.", "limits": "This is one site and one direction, and counts only the first flight. What leaves is taken to be neutral, and the electrons stay in their lowest state that was found. Their total spin is free to change, which a real flight may be too quick for, and would then cost more. There are no vibrations, which would spread the threshold, and no spin–orbit coupling, which would lower it for a heavy open-shell atom. It isn't the ion energy at which sputtering begins, since an ion passes on only part of its energy, and that has to be turned outwards.", "check_against_measurements": "Three thresholds in r²SCAN were checked against electron-beam damage. A threshold's largest part is the energy to free an atom, which was checked by 24 elements' cohesive energies, without zero-point or spin–orbit terms. In r²SCAN those are a mean of 0.36 eV (6%) off, and the differences between elements 0.51 eV (25%), of which 94% have the right sign. The three thresholds meet the marks that were set beforehand, and those differences miss theirs, of 20%. Neither check has a surface of this sort, so it's unchecked.", "slab": "H₁₈N₆₀Si₄₅, over 150 Å². The slab was cut from the bulk crystal, with five atomic planes. Its lowest layers are held at the bulk's places, and their cut bonds are capped with H. Its top was annealed with the learned potential PET-MAD-S 1.6, and r²SCAN+rVV10 then chose among several forms. This is the cleaved face, whose threefold Si and twofold N atoms have states in the gap. The crystal's own narrow channels run straight through the slab, to its held back. All that, and any count in its name, describes the surface as it was first made. A further search with nothing added, on learned potentials and then in DFT, found a rearranged form, which is the start here. Its energy against the first, in eV a cell, is -1.51 in r²SCAN+rVV10, -1.93 in RPBE and -1.71 in rev-vdW-DF2. Back bonds broken: 3 Si–N. New ones: 9 Si–N. Pairs of tetrahedra that share an edge, which may be unusually reactive: 9, against 0 at first. A real surface needn't have this form. Its lattice is r²SCAN+rVV10's, from our DFT code. Its free atoms were relaxed in r²SCAN in VASP, to a largest force of 0.03 eV/Å.", "threshold_in_r²SCAN": {"eV": 11.5, "between_eV": [11.18, 11.79], "found": "as the middle of those two kicks, to within 2.7%", "the_N_leaves_just_above_it_as": "N", "ratio_to_the_frozen_removal_energy": 1.23}, "the_kicked_atoms": {"about": "In r²SCAN, before the kick. Bonds are judged by distance, up to 1.25 times the covalent radii's sum, but none is counted between a compound's cations, and only one for an H on a non-metal. Bader's charges scatter by about 0.1 e between like atoms.", "kicked_mass_Da": 14.0, "depth_of_the_N_under_the_highest_atom_Å": 0.46, "bonds_to_the_rest_Å": {"N–Si": [1.75, 1.77, 1.88]}, "Bader_charges_e": {"the_kicked_N": -2.21, "mean_of_the_atoms_that_hold_it": {"Si": 3.0}}, "the_slab's_gap_on_these_k_points_eV": 3.23}, "frozen_removal_energy": {"about": "The energy to take the kicked atoms far away with every atom frozen, theirs and the slab's, as single points on the r²SCAN structure. The slab and the free atoms are each neutral, and each the lowest that a few starting spins led to. The other methods start from r²SCAN's electronic states, and only rVV10 has long-range dispersion. Nothing relaxes, so it's more than a desorption energy.", "eV": {"r²SCAN": 9.33, "r²SCAN+rVV10": 9.41, "PBEsol": 9.78, "RPBE": 8.93, "HSE06": 9.46}, "the_methods": "agree that it costs energy", "spread_eV": 0.85, "spread_%_of_r²SCAN's": 9.1, "moments_in_r²SCAN_μB": {"free N": 3, "the slab that is left": 1.0}}, "trials_in_r²SCAN": [{"kick_eV": 11.18, "outcome": "the N turned back", "after_fs": 71, "steps_calculated": 49, "highest_rise_Å": 2.7, "gained_by_changes_of_spin_state_eV": 0.11, "drift_of_the_total_energy_%_of_the_kick": 0.5}, {"kick_eV": 11.79, "outcome": "N leaves", "after_fs": 72, "steps_calculated": 54, "highest_rise_Å": 3.65, "kinetic_energy_along_the_normal_eV": 0.36, "binding_that_remains_eV": 0.1, "spare_eV": 0.22, "gained_by_changes_of_spin_state_eV": 0.05, "drift_of_the_total_energy_%_of_the_kick": 0.4}, {"kick_eV": 13.36, "outcome": "N leaves", "after_fs": 46, "steps_calculated": 43, "highest_rise_Å": 3.68, "kinetic_energy_along_the_normal_eV": 2.49, "binding_that_remains_eV": 0.08, "spare_eV": 2.35, "gained_by_changes_of_spin_state_eV": 0.1, "drift_of_the_total_energy_%_of_the_kick": 0.4}], "the_slowest_flight_that_left": {"about": "In r²SCAN, after the kick of 11.79 eV. The rise, the kinetic energy and the pull are along the normal, for the centre of mass of the kicked atoms with any ligands that hung on them, less any that have broken away. Their moment is that within the PAW spheres, which hold only part of it.", "columns": ["fs", "rise_Å", "kinetic_energy_eV", "the_cell's_potential_energy_eV", "pull_back_eV_per_Å", "moment_μB"], "rows": [[4.33, 0.54, 10.0, 1.79, 5.56, 0.0], [9.3, 1.07, 6.59, 4.95, 6.9, 0.0], [14.44, 1.5, 4.08, 6.95, 5.01, 0.42], [22.12, 2.0, 2.41, 8.06, 2.74, 1.4], [33.04, 2.53, 1.22, 8.99, 1.69, 1.64], [48.13, 3.05, 0.61, 9.69, 0.73, 1.8], [67.49, 3.54, 0.39, 10.09, 0.27, 1.88]], "hardest_pull_eV_per_Å": 6.9, "at_a_rise_of_Å": 1.07, "as_N_comes_clear": {"angle_from_the_normal_deg": 56, "kinetic_energy_of_its_sideways_motion_eV": 0.77, "kinetic_energy_of_the_slab_eV": 0.6, "largest_move_of_an_atom_of_the_slab_Å": 0.51}}, "least_energy_of_a_particle_that_could_give_the_kick": {"about": "By the kinematics of one elastic head-on collision, from the r²SCAN threshold. They hold only for one direct hit from behind the atom, as by an electron that has crossed a thin foil, and aren't thresholds for a plasma's ions.", "an_ion_eV": {"He": 16.6, "Ne": 11.9, "Ar": 14.9, "Kr": 23.4, "Xe": 33.0}, "an_electron_keV": 68.7}, "tests_of_the_method": {"The frozen removal energy in r²SCAN on a shifted 2×2 mesh": {"eV": 9.32, "difference_eV": 0.0, "difference_%": 0.0}}, "structure": {"about": "In Å, with atoms counted from 0.", "cell": [[13.158, 0.0, 0.0], [-6.579, 11.395, 0.0], [0.0, 0.0, 21.5]], "symbols": ["Si", "Si", "Si", "Si", "Si", "Si", "Si", "Si", "Si", "N", "N", "N", "N", "N", "N", "N", "N", "N", "N", "N", "N", "Si", "Si", "Si", "Si", "Si", "Si", "Si", "Si", "Si", "N", "N", "N", "N", "N", "N", "N", "N", "N", "N", "N", "N", "H", "H", "H", "H", "H", "H", "H", "H", "H", "H", "H", "H", "H", "H", "H", "H", "H", "H", "Si", "Si", "Si", "Si", "Si", "Si", "Si", "Si", "Si", "N", "N", "N", "N", "N", "N", "N", "N", "N", "N", "N", "N", "Si", "Si", "Si", "Si", "Si", "Si", "Si", "Si", "Si", "N", "N", "N", "N", "N", "N", "N", "N", "N", "N", "Si", "Si", "Si", "Si", "Si", "Si", "Si", "Si", "Si", "N", "N", "N", "N", "N", "N", "N", "N", "N", "N", "N", "N", "N", "N"], "positions": [[1.52, 2.207, 3.197], [1.52, 9.804, 3.197], [8.099, 6.006, 3.197], [3.908, 4.011, 3.197], [10.487, 0.212, 3.197], [-2.672, 7.809, 3.197], [1.152, 5.177, 3.197], [7.731, 1.378, 3.197], [7.731, 8.975, 3.197], [2.193, 3.798, 3.197], [8.772, 0.0, 3.197], [-4.386, 7.597, 3.197], [-0.203, 9.989, 3.197], [6.376, 6.19, 3.197], [-0.203, 2.392, 3.197], [4.609, 2.426, 3.197], [4.609, 10.023, 3.197], [-1.97, 6.225, 3.197], [-4.406, 10.375, 3.197], [2.173, 6.577, 3.197], [8.752, 2.779, 3.197], [5.059, 1.591, 4.649], [5.059, 9.188, 4.649], [-1.52, 5.39, 4.649], [-3.908, 11.183, 4.649], [2.672, 7.384, 4.649], [9.251, 3.586, 4.649], [-1.152, 10.017, 4.649], [5.427, 6.218, 4.649], [-1.152, 2.42, 4.649], [4.386, 0.0, 4.649], [4.386, 7.597, 4.649], [-2.193, 3.798, 4.649], [0.203, 5.205, 4.649], [6.782, 1.406, 4.649], [6.782, 9.003, 4.649], [1.97, 1.372, 4.649], [1.97, 8.969, 4.649], [8.549, 5.171, 4.649], [4.406, 4.818, 4.649], [10.985, 1.02, 4.649], [-2.173, 8.617, 4.649], [4.546, 1.866, 2.36], [4.546, 9.463, 2.36], [-2.033, 5.664, 2.36], [-3.89, 10.602, 2.359], [2.69, 6.803, 2.359], [9.268, 3.005, 2.359], [-0.657, 10.323, 2.36], [5.922, 6.525, 2.36], [-0.657, 2.727, 2.36], [1.971, 1.461, 2.0], [1.971, 9.058, 2.0], [8.55, 5.26, 2.0], [4.328, 4.775, 2.0], [10.907, 0.976, 2.0], [-2.251, 8.573, 2.0], [0.28, 5.159, 2.0], [6.859, 1.361, 2.0], [6.859, 8.958, 2.0], [1.441, 2.179, 6.114], [1.441, 9.777, 6.114], [8.02, 5.979, 6.113], [3.917, 4.001, 6.066], [10.497, 0.203, 6.066], [-2.662, 7.801, 6.066], [1.23, 5.111, 6.068], [7.809, 1.312, 6.068], [7.809, 8.909, 6.067], [2.232, 3.707, 6.085], [8.812, -0.091, 6.085], [-4.347, 7.505, 6.085], [-0.248, 10.093, 6.104], [6.331, 6.295, 6.104], [-0.248, 2.496, 6.104], [4.734, 2.447, 6.146], [4.735, 10.043, 6.146], [-1.845, 6.246, 6.146], [-4.386, 10.367, 6.102], [2.193, 6.569, 6.102], [8.772, 2.771, 6.102], [5.327, 1.724, 7.647], [5.327, 9.32, 7.647], [-1.252, 5.522, 7.647], [-3.886, 11.274, 7.575], [2.693, 7.475, 7.576], [9.272, 3.677, 7.575], [-1.207, 10.127, 7.566], [5.372, 6.329, 7.566], [-1.208, 2.53, 7.566], [4.414, 7.799, 7.794], [0.418, 4.921, 7.626], [6.997, 1.123, 7.626], [6.997, 8.72, 7.626], [1.612, 1.214, 7.514], [1.612, 8.811, 7.514], [8.192, 5.013, 7.513], [4.186, 5.1, 7.317], [10.765, 1.302, 7.317], [-2.393, 8.899, 7.317], [0.411, 0.406, 8.607], [0.411, 8.003, 8.607], [6.99, 4.206, 8.606], [4.402, 4.398, 8.89], [4.401, 11.994, 8.891], [-2.178, 8.196, 8.891], [1.668, 5.195, 8.841], [8.246, 1.398, 8.842], [-4.911, 8.994, 8.841], [9.416, 0.476, 9.496], [-1.064, 6.861, 8.727], [5.915, 5.509, 9.042], [-4.829, 10.684, 8.972], [5.515, 3.063, 8.728], [8.329, 3.088, 8.972], [2.838, 4.274, 9.497], [1.75, 6.886, 8.972], [5.515, 10.659, 8.727], [-2.165, 4.001, 7.793], [-0.664, 1.711, 9.042], [-3.742, 8.073, 9.497], [-0.664, 9.307, 9.041], [-2.165, 11.598, 7.794]], "held_atoms": [0, 1, 2, 3, 4, 5, 6, 7, 8, 9, 10, 11, 12, 13, 14, 15, 16, 17, 18, 19, 20, 21, 22, 23, 24, 25, 26, 27, 28, 29, 30, 31, 32, 33, 34, 35, 36, 37, 38, 39, 40, 41, 42, 43, 44, 45, 46, 47, 48, 49, 50, 51, 52, 53, 54, 55, 56, 57, 58, 59], "kicked_atoms": [111], "direction_of_the_kick": [0, 0, 1], "moves_of_over_0.2_Å_by_the_end_of_the_trial_at_11.79_eV": {"N 75": [0.13, 0.1, 0.13], "Si 81": [0.05, 0.15, 0.21], "N 97": [0.15, -0.05, 0.34], "Si 102": [0.2, 0.05, 0.37], "Si 103": [-0.21, -0.14, 0.45], "N 111": [-0.66, -1.73, 3.65], "N 113": [-0.04, -0.02, 0.4], "N 114": [0.19, -0.05, 0.06], "N 115": [-0.32, -0.2, -0.03]}}, "run_times": ["r²SCAN relaxation in VASP (123 atoms): 305 s on 32 vCPUs (AMD EPYC).", "single point in VASP (r²SCAN), 6 runs (122 to 123 atoms): 78 to 503 s each on 32 vCPUs (AMD EPYC, Intel Xeon).", "single points of a free atom or molecule in VASP, in several spin states (r²SCAN) (1 atoms): 18 s on 16 vCPUs (AMD EPYC).", "a leg of a r²SCAN trajectory in VASP, 5 runs (123 atoms): 457 to 4,596 s each on 32 vCPUs (AMD EPYC, Intel Xeon).", "single points in VASP (r²SCAN, r²SCAN+rVV10, PBEsol, RPBE), 2 runs (122 to 123 atoms): 122 to 247 s each on 32 vCPUs (AMD EPYC, Intel Xeon).", "single points of a free atom or molecule in VASP, in several spin states (r²SCAN, r²SCAN+rVV10, PBEsol, RPBE) (1 atoms): 28 s on 16 vCPUs (AMD EPYC).", "r²SCAN single point in VASP, with Bader's charges by critic2 (123 atoms): 148 s on 32 vCPUs (AMD EPYC).", "single points in VASP (r²SCAN, HSE06), 2 runs (122 to 123 atoms): 410 to 760 s each on 32 vCPUs (AMD EPYC).", "single points of a free atom or molecule in VASP, in several spin states (r²SCAN, HSE06) (1 atoms): 52 s on 16 vCPUs (AMD EPYC)."]}